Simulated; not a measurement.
{"stack_from_the_bottom_up": "Mo(110) | one sheet of graphene | Cu(111)", "subject": "The electrical resistance and the adhesion of a thin crystalline layer between two conductors, as at the floor of a via in a chip's wiring.", "series": ["Mo(110) | one sheet of graphene | another conductor (what changes is that conductor, and with it the match of the lattices)", "Cu(111) | one sheet of graphene | another conductor (what changes is that conductor, and with it the match of the lattices)", "Liners between Mo(110) and Cu(111) (what changes is the liner, which is one sheet, a film of about 1 nm, or a few such films)"], "method": {"structure": "Plane-wave PAW r²SCAN+rVV10 in our DFT code, at 0 K, with a smooth cutoff centred on 450 eV and no spin–orbit coupling. The slab has 98 atoms and 49 Å², with vacuum beyond it and a dipole correction. Its crystals share one plane lattice, at which each bulk was relaxed along the normal. Each lead's outer planes keep that bulk's spacing, and the upper ones move as one block. The rest was relaxed with 16 k-points in the plane and 0.2 eV of Gaussian smearing, without spin.", "search": "The learned potentials PET-MAD-XS and PET-MAD proposed forms, in 360 relaxations and short anneals. Those varied each crystal's translation and twin, and the number of each lead's atoms at its face (by whole formula units), which come from or go to its bulk. 2 of 2 independent searches ended within 0.01 J/m² of PET-MAD's lowest. r²SCAN+rVV10 relaxed 6 forms, and the lowest that kept both leads' crystals whole is given, whose start PET-MAD had put 0.01 J/m² over its own. The faces, their terminations and orientation, and the repeat were chosen, and not searched. The interfaces were kept sharp, so mixing and reaction weren't tried.", "resistance": "Landauer transmission at zero bias between two semi-infinite perfect crystals, from plane-wave PAW DFT in our DFT code, in r²SCAN, PBEsol and LAK (the meta-GGA of Lebeda, Aschebrock and Kümmel), all on one structure. The junction's potential comes from a slab of 178 atoms, with about 15 Å or more of each crystal, k-points that span 38 Å or more, a Gaussian smearing of 0.1 eV and no search for lower electronic states. Each crystal's potential comes from a bulk run of its own. The plane waves fade out smoothly around 450 eV in r²SCAN, 390 eV in PBEsol and 570 eV in LAK. The conductance per area, G, is averaged over the electrons' energies at 300 K, with the atoms at rest, and is summed over 112 inequivalent k-points in r²SCAN, on a fixed mesh of 22×10. With G₁ and G₂ the perfect crystals' ballistic conductances, the specific resistance is 1/G − (1/G₁ + 1/G₂)/2, a formula that takes the arriving electrons' directions to be randomised. 1 fΩ m² is 10⁻¹⁵ Ω m².", "adhesion": "The work of adhesion parts two materials. A bare lead is left with a perfect, pure face, for which any atoms come from or go to its bulk, and a film stays on its other side. Each half keeps the stack's plane lattice, and was shaken and relaxed by r²SCAN+rVV10, with no search for reconstructions. The energies are single points with 36 k-points and 0.15 eV of smearing, extrapolated to none, each with a search for lower electronic states, which tries other magnetic orders in r²SCAN+rVV10 only. rev-vdW-DF2 and vdW-DF-cx use r²SCAN+rVV10's structures, scaled evenly to their own mean volume of the two leads."}, "checks_and_errors": {"resistance": "This method missed its lab check. On sharp joins of 27 pairs of elemental metals, the main method differed from the resistances measured in cold, mostly sputtered multilayers by a factor of 1.8 on average, with 16 too high, and several off by over threefold. A magnet counted by a quarter of the sum of its two spins' resistances. Without the 4 pairs that mix most in those samples the mean factor was 1.6. Where two pairs' measurements differ by over 75%, it ordered them rightly 83% of the time. Through a layer of h-BN it was many orders of magnitude under the one measurement, whose transferred sheet may not have been in clean contact. We found no usable measurement for a conducting liner, a residue or a compound's join. As a second code, SIESTA with TBtrans repeated 88 of our smaller junctions in PBEsol, on the same structures and by the same formula. Of those, 53 had a liner or residue, and 81 were drawn at random. It gave no result on 2 more. It hadn't finished 2 more. Our DFT code's whole resistance differed from SIESTA's by a median 1.9%, and by at most 17%.", "adhesion": "Works of adhesion missed our lab check, on 12 similar pairs, nearly all with Cu. Clean cells at 0 K differed from the measurements, most of which were made hot, by 99% of their size on average (10 too high).", "our_tests_of_these_stacks": "In 12 stacks, longer leads with refined k-points moved the resistance by under 4%, but by 9% through graphene. In eight, denser k-points moved the work by under 1%. Relaxing 4 Å more of each lead moved the work by up to 3%, and the resistance by up to 4% in six joins and by 5, 9 and 21% through three crystalline films. In 11 such stacks drawn at random, a search of twice the effort from another seed found a form over 0.01 J/m² lower once, by 0.08 J/m². The match matters more: Mo(001) | TiN(001) | Mo(001) had about three times the resistance and twice the adhesion with Mo[100] along TiN[110], atom for atom, as with their cube axes aligned, at 8:9 cells.", "limits": "The film has no vacancies or grain boundaries, and its atoms are at rest, so it lacks a real film's own resistivity, and its resistance needn't rise with its thickness. A real liner is often amorphous, off its formula or oxidised. A small repeat has no widely spaced misfit dislocations, and fixes the crystals' orientation and strain."}, "layers_in_r²SCAN+rVV10": {"lower Mo": {"crystal": "bcc", "surface_cells": 7, "principal_strains_in_the_plane_percent": [1.6, -2.4], "strain_along_the_normal_percent": 0.7}, "graphene": {"crystal": "graphene", "surface_cells": 9, "principal_strains_in_the_plane_percent": [2.0, 1.2], "height_from_its_lowest_atom_to_its_highest_A": 0.73, "mean_and_largest_distance_of_an_atom_from_its_crystal's_site_A": [0.15, 0.53], "least_angle_between_its_closest_rows_(zigzag_in_the_sheet)_and_those_of_the_crystal_below_deg": 6}, "upper Cu": {"crystal": "fcc", "surface_cells": 9, "principal_strains_in_the_plane_percent": [-0.5, -1.3], "strain_along_the_normal_percent": 0.6, "least_angle_between_its_closest_rows_(zigzag_in_the_sheet)_and_those_of_the_crystal_below_deg": 0}, "atoms_added_to_the_lower_and_the_upper_lead's_perfect_face": [0, 0]}, "resistance": {"by_method": {"r²SCAN": {"specific_resistance_fOhm_m2": 3.67, "conductance_per_fOhm_m2": 0.2205, "perfect_crystal's_ballistic_conductance_per_fOhm_m2": {"lower Mo": 1.18, "upper Cu": 1.13}, "percent_of_channels_reflected": {"lower Mo": 81.3, "upper Cu": 80.4}, "percent_that_must_reflect_for_want_of_a_channel_at_the_same_wavevector_of_this_cell": {"lower Mo": 22.0, "upper Cu": 18.0}, "change_in_the_resistance_on_every_other_k_point_percent": -3.1}, "PBEsol": {"specific_resistance_fOhm_m2": 3.23, "conductance_per_fOhm_m2": 0.2448, "perfect_crystal's_ballistic_conductance_per_fOhm_m2": {"lower Mo": 1.22, "upper Cu": 1.13}, "percent_of_channels_reflected": {"lower Mo": 79.9, "upper Cu": 78.2}, "percent_that_must_reflect_for_want_of_a_channel_at_the_same_wavevector_of_this_cell": {"lower Mo": 22.0, "upper Cu": 16.0}, "change_in_the_resistance_on_every_other_k_point_percent": -1.8}, "LAK": {"specific_resistance_fOhm_m2": 4.11, "conductance_per_fOhm_m2": 0.2003, "perfect_crystal's_ballistic_conductance_per_fOhm_m2": {"lower Mo": 1.14, "upper Cu": 1.13}, "percent_of_channels_reflected": {"lower Mo": 82.4, "upper Cu": 82.2}, "percent_that_must_reflect_for_want_of_a_channel_at_the_same_wavevector_of_this_cell": {"lower Mo": 21.0, "upper Cu": 20.0}, "change_in_the_resistance_on_every_other_k_point_percent": -3.5}}, "range_across_methods_as_percent_of_their_mean": 23.9, "what_it_adds_to_a_via_of_10_by_10_nm_in_r²SCAN_ohm": 36.7}, "adhesion": {"lower Mo | graphene": {"work_of_adhesion_J_m2": {"r²SCAN+rVV10": 1.46, "rev-vdW-DF2": 1.39, "vdW-DF-cx": 1.68}, "work_functions_of_the_parted_faces_in_r²SCAN+rVV10_eV": {"lower half": 4.71, "upper half": 4.16}}, "graphene | upper Cu": {"work_of_adhesion_J_m2": {"r²SCAN+rVV10": 0.69, "rev-vdW-DF2": 0.51, "vdW-DF-cx": 0.63}, "work_functions_of_the_parted_faces_in_r²SCAN+rVV10_eV": {"lower half": 3.51, "upper half": 4.97}}}, "other_low_forms": [{"r²SCAN+rVV10_energy_over_the_given_form_J_m2": 0.009, "r²SCAN_specific_resistance_fOhm_m2": 3.85}], "with_copper_for_comparison": {"Cu(111) | one sheet of graphene | Cu(111)": {"specific_resistance_fOhm_m2": {"r²SCAN": 21.9, "PBEsol": 17.9, "LAK": 26.0}, "work_of_adhesion_J_m2": {"r²SCAN+rVV10": 0.52, "rev-vdW-DF2": 0.4, "vdW-DF-cx": 0.48}}}, "bonds_and_charges_in_r²SCAN+rVV10": {"lower Mo | graphene": {"spacing_of_the_two_first_layers_A": 2.28, "their_ranges_of_heights_A": [0.25, 0.73], "pairs_of_the_two_materials": {"Mo-C": {"shortest_A": 2.24, "within_2.65_A": {"per_nm2": 39.2, "mean_A": 2.47}}}, "atoms_at_the_interface": {"lower Mo": {"Mo": {"atoms": 7, "mean_bader_charge_e": 0.25}}, "graphene": {"C": {"atoms": 18, "mean_bader_charge_e": -0.12}}}}, "graphene | upper Cu": {"spacing_of_the_two_first_layers_A": 2.9, "their_ranges_of_heights_A": [0.73, 0.21], "pairs_of_the_two_materials": {"C-Cu": {"shortest_A": 2.21, "within_2.5_A": {"per_nm2": 2.1, "mean_A": 2.21}}}, "atoms_at_the_interface": {"graphene": {"C": {"atoms": 18, "mean_bader_charge_e": -0.12}}, "upper Cu": {"Cu": {"atoms": 9, "mean_bader_charge_e": 0.0}}}}, "the leads' deeper relaxed planes": {"lower Mo": {"Mo": {"atoms": 14, "mean_bader_charge_e": 0.02}}, "upper Cu": {"Cu": {"atoms": 18, "mean_bader_charge_e": 0.01}}}, "net_bader_charge_e_per_nm2": {"lower Mo": 4.1, "graphene": -4.6, "upper Cu": 0.5}}, "structure": {"about": "The relaxed slab. Its first 14 atoms and its next 18 are perfect crystal, which the lower and the upper lead continue.", "cell_A": [[4.3385, 0.0, 0.0], [-2.1693, 11.1805, 0.0], [0.0, 0.0, 36.0]], "atoms_A": [["Mo", 2.169, 4.792, 8.738], ["Mo", 0.0, 3.194, 8.738], ["Mo", 2.169, 1.597, 8.738], ["Mo", 0.0, 0.0, 8.738], ["Mo", 0.0, 9.583, 8.738], ["Mo", 2.169, 7.986, 8.738], ["Mo", 0.0, 6.389, 8.738], ["Mo", 2.169, 3.194, 6.5], ["Mo", 0.0, 1.597, 6.5], ["Mo", 2.169, 0.0, 6.5], ["Mo", 2.169, 9.583, 6.5], ["Mo", 0.0, 7.986, 6.5], ["Mo", 2.169, 6.389, 6.5], ["Mo", 0.0, 4.792, 6.5], ["Cu", 0.043, 9.941, 26.778], ["Cu", 0.043, 0.003, 26.778], ["Cu", 2.212, 1.245, 26.778], ["Cu", 0.043, 2.487, 26.778], ["Cu", 2.212, 3.729, 26.778], ["Cu", 0.043, 4.972, 26.778], ["Cu", 2.212, 6.214, 26.778], ["Cu", 0.043, 7.456, 26.778], ["Cu", 2.212, 8.699, 26.778], ["Cu", 1.479, 9.941, 28.847], ["Cu", 1.479, 0.003, 28.847], ["Cu", 3.649, 1.245, 28.847], ["Cu", 1.479, 2.487, 28.847], ["Cu", -0.69, 3.729, 28.847], ["Cu", 1.479, 4.972, 28.847], ["Cu", -0.69, 6.214, 28.847], ["Cu", 1.479, 7.456, 28.847], ["Cu", -0.69, 8.699, 28.847], ["Mo", 2.14, 9.499, 15.456], ["Mo", -0.034, 7.92, 15.381], ["Mo", 2.138, 6.356, 15.331], ["Mo", -0.031, 4.825, 15.332], ["Mo", 2.138, 3.261, 15.381], ["Mo", -0.03, 1.681, 15.457], ["Mo", 2.148, -0.001, 15.583], ["Mo", 2.164, 8.006, 13.197], ["Mo", -0.004, 6.396, 13.157], ["Mo", 2.165, 4.783, 13.156], ["Mo", -0.006, 3.172, 13.198], ["Mo", 2.164, 1.577, 13.255], ["Mo", -0.003, 0.0, 13.306], ["Mo", -0.005, 9.602, 13.254], ["Mo", 2.172, 6.393, 10.957], ["Mo", 0.002, 4.787, 10.956], ["Mo", 2.17, 3.18, 10.972], ["Mo", -0.002, 1.589, 10.99], ["Mo", 2.168, 0.0, 11.009], ["Mo", 2.17, 9.592, 10.99], ["Mo", 0.001, 8.001, 10.972], ["C", 2.237, 3.705, 17.605], ["C", 0.069, 4.96, 17.562], ["C", 2.238, 6.222, 17.562], ["C", 0.068, 7.478, 17.605], ["C", 2.235, 8.733, 17.687], ["C", 0.052, 9.964, 17.815], ["C", 0.055, 0.001, 18.221], ["C", 2.221, 1.218, 17.815], ["C", 0.066, 2.45, 17.687], ["C", 2.967, 4.964, 17.492], ["C", 0.798, 6.219, 17.491], ["C", -1.374, 7.48, 17.526], ["C", 0.791, 8.723, 17.64], ["C", -1.393, 9.963, 17.836], ["C", 2.95, 0.001, 17.973], ["C", 0.777, 1.221, 17.841], ["C", 2.961, 2.46, 17.64], ["C", 0.796, 3.703, 17.526], ["Cu", 0.059, 9.92, 20.631], ["Cu", 0.061, -0.001, 20.427], ["Cu", 2.23, 1.259, 20.633], ["Cu", 0.067, 2.505, 20.628], ["Cu", 2.237, 3.736, 20.618], ["Cu", 0.066, 4.974, 20.613], ["Cu", 2.235, 6.206, 20.612], ["Cu", 0.067, 7.443, 20.616], ["Cu", 2.236, 8.674, 20.625], ["Cu", 1.505, 9.956, 22.626], ["Cu", 1.48, 0.002, 22.623], ["Cu", 3.674, 1.229, 22.629], ["Cu", 1.501, 2.486, 22.665], ["Cu", -0.67, 3.728, 22.667], ["Cu", 1.497, 4.973, 22.665], ["Cu", -0.672, 6.212, 22.664], ["Cu", 1.499, 7.458, 22.666], ["Cu", -0.668, 8.699, 22.663], ["Cu", -1.401, 9.944, 24.711], ["Cu", 2.935, 0.003, 24.704], ["Cu", 0.769, 1.242, 24.712], ["Cu", 2.943, 2.481, 24.714], ["Cu", 0.772, 3.727, 24.722], ["Cu", 2.941, 4.971, 24.722], ["Cu", 0.771, 6.216, 24.721], ["Cu", -1.397, 7.459, 24.721], ["Cu", 0.773, 8.706, 24.713]]}, "run_times": ["r²SCAN+rVV10 relaxation of a bulk crystal, in our DFT code (1 atoms): 9 s on 16 vCPUs (AMD EPYC).", "r²SCAN+rVV10 relaxation of a bulk crystal, in our DFT code, 2 runs (1 to 4 atoms): 6 to 7 s each on 8 vCPUs (AMD EPYC).", "r²SCAN+rVV10 relaxation of the bulk crystals on their common plane lattice, in our DFT code (1 atoms): 145 s on 16 vCPUs (Intel Xeon).", "search for the stack's forms with the learned potentials PET-MAD-XS and PET-MAD, 2 runs (98 atoms): 544 to 747 s each on 16 vCPUs (AMD EPYC).", "r²SCAN+rVV10 relaxation of the stack, in our DFT code, 6 runs (97 to 98 atoms): 708 to 1,905 s each on 16 vCPUs (AMD EPYC, Intel Xeon, Intel Xeon Platinum 8488C).", "r²SCAN+rVV10 single point of a strained bulk crystal, in our DFT code, 2 runs (1 atoms): 47 to 100 s each on 16 vCPUs (Intel Xeon).", "r²SCAN+rVV10 single point, in our DFT code, 6 runs (35 to 98 atoms): 495 to 2,465 s each on 16 vCPUs (AMD EPYC, Intel Xeon).", "r²SCAN+rVV10 relaxation of one of the parted halves, in our DFT code, 4 runs (35 to 63 atoms): 42 to 814 s each on 16 vCPUs (AMD EPYC, Intel Xeon).", "rev-vdW-DF2 relaxation of a bulk crystal, in our DFT code (1 atoms): 9 s on 16 vCPUs (AMD EPYC).", "rev-vdW-DF2 relaxation of a bulk crystal, in our DFT code (1 atoms): 7 s on 8 vCPUs (AMD EPYC).", "rev-vdW-DF2 single point, in our DFT code, 5 runs (35 to 98 atoms): 288 to 946 s each on 16 vCPUs (AMD EPYC, Intel Xeon).", "vdW-DF-cx relaxation of a bulk crystal, in our DFT code (1 atoms): 9 s on 16 vCPUs (AMD EPYC).", "vdW-DF-cx relaxation of a bulk crystal, in our DFT code (1 atoms): 5 s on 8 vCPUs (AMD EPYC).", "vdW-DF-cx single point, in our DFT code, 5 runs (35 to 98 atoms): 394 to 1,519 s each on 16 vCPUs (AMD EPYC, Intel Xeon).", "r²SCAN transmission in our DFT code, 2 runs (178 atoms): 76 s each on one H100.", "PBEsol transmission in our DFT code (178 atoms): 68 s on one H100.", "LAK transmission in our DFT code (178 atoms): 112 s on one H100."]}